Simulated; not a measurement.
{"formula": "Sc2TeSe2", "space_group": "Immm", "property": "core-level shift in X-ray photoemission", "of": {"line": "Te 3d", "reference": "NiTe₂, in space group 164"}, "method": {"name": "r²SCAN without spin–orbit coupling, with a core electron taken out of one atom in a supercell of 40 atoms, and the valence electrons relaxed (ΔSCF). Our own script subtracts the reference crystal's result", "program": "VASP 6.6.1, with our DFT code and pydefect 0.10.1 for a charged supercell's images", "known_error": "In our tests on 31 lines of mostly covalent crystals with a gap and no oxygen or halogen, it missed the measured shifts by 0.3 eV on average, usually too high, and by about 0.9 in diamond, AlN and ZnS, while in ionic oxides most shifts were about 1 eV too high."}, "notes": ["The hole leaves the supercell charged. The screening part includes a correction of +0.20 eV for its periodic images, with the electrons' permittivity of 8.8 to 10.9 that our DFT code gives in r²SCAN.", "Counted from the valence band's top, as the known error's measurements of such crystals are too, a shift tells as much of that top as of the atom's charge. Counted from the Fermi level, as most spectra are, the line would lie higher by up to that top's real distance from the conduction band. The top is r²SCAN's, whose error differs between kinds of state, so a small shift between two crystals with unlike tops may be the functional's.", "If the valence band's top is mainly of the p states of Te, spin–orbit coupling would raise it, and the shift with it, by tenths of an eV.", "A positive shift is a higher binding energy than the reference's. The initial-state part is from the level's depth in the ground state, and the screening part is positive where the hole is screened less well than in the reference. Satellites, vibrations and surfaces are left out.", "The level's depth is from the crystal's own cell, and the screening part from two runs of the supercell with the same settings, with the hole and without. There the hole's atom is a species of its own, and the others may have softer PAW files.", "The reference was calculated at its measured structure.", "The remaining notes are on the crystal's structure and ground state.", "Without spin–orbit coupling, a narrow gap in r²SCAN+rVV10 of a compound of Sb, Te, Hg or Tl can be too wide as well as too narrow.", "With spin–orbit coupling a gap in r²SCAN+rVV10 is usually too narrow, so it needn't be nearer the real one than the gap without."], "values": {"binding_energy_from_the_valence_band_top_eV": 571.66, "binding_energy_shift_eV": -0.96, "initial_state_part_eV": -1.86, "screening_part_eV": 0.89, "counted_from": "the valence band's top", "reference_counted_from": "the Fermi level"}, "structure": {"cell": {"a": 3.96, "b": 5.354, "c": 12.522}, "sites": [["Sc", "4i", 0, 0, 0.1687], ["Te", "2b", 0, 0.5, 0.5], ["Se", "4j", 0.5, 0, 0.3142]], "relaxed_in": "r²SCAN+rVV10", "starting_structure": "a calculated one, made by putting other elements into a structure from the Materials Project or the Crystallography Open Database and relaxing it with the learned potential PET-OMat"}, "ground_state": {"method": "r²SCAN+rVV10", "program": "our DFT code", "energy_above_hull_meV_per_atom": 33, "magnetic_order": "none"}, "run_times": {"this_property": ["Our DFT code, r²SCAN DFPT permittivity and Born charges with their ground state (5 atoms, 240 k-points, further k-points of its own for the field's response): 23 s on 16 vCPUs (AMD EPYC).", "pydefect, image-charge correction: 2 s on 4 vCPUs (AMD EPYC).", "Its runs, timed or not, include those on its reference."]}}